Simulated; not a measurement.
{"formula": "Ca2AgIrO6", "space_group": "P1", "property": "orbital make-up of the electronic states", "method": {"name": "r²SCAN, with Löwdin's projections of the states", "program": "our DFT code", "known_error": "In our tests on 61 crystals, our DFT code and VASP agreed within 0.05 eV on a centre and 1 point on a share nine times in ten, but another choice of orbitals often changes a share by 10 to 60% of itself, and typically moves a centre by 0.1 eV, or by 0.3 for an early metal's d and 0.7 for a metal's p."}, "notes": ["Our DFT code projects the states on free atoms' orbitals, made orthogonal by Löwdin's method, and our own script averages over energy, so counts and shares are approximate.", "A shell's centre is the mean energy of the middle 80% of its filled states, over all its element's atoms, and its marks are the means around their 10% and 90% points. Its count includes its share of the bonds, so a formally empty shell has one too.", "What a shell has below the lowest energy that is counted, as in the 2s bands of N, O and F, is left out, so its count can be short.", "Energies are from the valence-band top, and states are counted down to −12 eV. A shell may have gaps between its marks, so its centre is a mean and needn't be a level. Weight in a distant band can pull a mark far out, and the centre too.", "The shares of the highest filled and the lowest empty state are means over any states that are degenerate with them. Those within 0.3 eV can differ, since a flatter band nearby can outweigh that state.", "The rest of the states lies in shells that aren't named, such as most elements' outer s, or in no orbital, as between the atoms. Most metals' empty p shells aren't projected on, so their neighbours' counts and shares take in part of that weight.", "The empty d shell of Ca is projected on for the shares, and not for the counts.", "The d shell of Ca is wide enough to take in part of the neighbours' states, so its weight in the filled states can be too high.", "These states are calculated without spin–orbit coupling, which would split Ir 5d.", "The remaining notes are on the crystal's structure and ground state.", "The magnetic orders were compared without spin–orbit coupling, which is strong on Ir, and can change which is lowest.", "r²SCAN can choose the wrong magnetic order, or give one to a crystal that really has none."], "caution": "The crystal's structure or ground state is in some doubt; see the notes after the results.", "structure": {"cell": {"a": 5.47, "b": 5.546, "c": 5.719, "alpha": 61.97, "beta": 61.86, "gamma": 89.99}, "sites": [["Ag", "1a", 0, 0, 0], ["Ca", "1a", 0.2364, 0.6761, 0.5318], ["Ca", "1a", 0.7299, 0.19, 0.5286], ["Ir", "1a", 0.5153, 0.5344, 0.9658], ["O", "1a", 0.2011, 0.336, 0.3859], ["O", "1a", 0.3114, 0.8035, 0.8195], ["O", "1a", 0.3832, 0.3206, 0.8428], ["O", "1a", 0.6303, 0.8058, 0.0465], ["O", "1a", 0.7727, 0.3271, 0.0497], ["O", "1a", 0.8384, 0.7751, 0.5364]], "relaxed_in": "r²SCAN", "starting_structure": "a calculated one from the Alexandria database"}, "values": {"filled_shells": {"Ag 4d": {"electrons_per_atom": 9.4, "centre_eV": -3.23, "lower_mark_eV": -5.2, "upper_mark_eV": -1.1}, "Ir 5d": {"electrons_per_atom": 6.0, "centre_eV": -5.17, "lower_mark_eV": -6.8, "upper_mark_eV": -0.5}, "O 2p": {"electrons_per_atom": 5.0, "centre_eV": -3.04, "lower_mark_eV": -6.2, "upper_mark_eV": -0.9}}, "shares_within_0.3_eV_of_the_valence_band_top_percent": {"O 2p": 58, "Ir 5d": 24, "Ag 4d": 12, "Ca 3d": 2, "the rest": 4}, "shares_within_0.3_eV_of_the_conduction_band_bottom_percent": {"O 2p": 49, "Ag 4d": 28, "Ir 5d": 16, "Ca 3d": 2, "the rest": 5}, "shares_of_the_highest_filled_state_percent": {"O 2p": 58, "Ir 5d": 30, "Ag 4d": 7, "Ca 3d": 2, "the rest": 3}, "shares_of_the_lowest_empty_state_percent": {"O 2p": 47, "Ag 4d": 29, "Ir 5d": 16, "Ca 3d": 2, "the rest": 6}}, "ground_state": {"method": "r²SCAN", "program": "our DFT code", "energy_above_hull_meV_per_atom": 57, "magnetic_order": "antiferromagnetic", "kind_of_order_is_decided_in_this_method": false}, "notes_on_the_results": {"notes": ["The remaining notes are on the crystal's structure and ground state.", "The crystal's relaxation began in space group R3 with 10 atoms in the primitive cell, and didn't keep that symmetry.", "The magnetic order is undecided, since the states that were compared may fill their orbitals differently.", "Against the structure on which the magnetic orders were first compared, the lowest one's relaxation strains the crystal by up to 5.9% and shifts atoms by up to 0.12 Å.", "Without a U, the gap in r²SCAN of a compound with moments on an open d shell can be several times too narrow."]}, "run_times": {"this_property": ["Our DFT code, r²SCAN single point with density of states, 2 runs (20 atoms, 144 k-points, 700-point k-mesh for the density of states, spin-polarised): 4.5 to 5.1 min each on 16 vCPUs (AMD EPYC).", "Of these, the runs added for the analysis of the shells (methods run: r²SCAN) used 81 vCPU-minutes.", "Of these, the runs added for the analysis of the band edges (methods run: r²SCAN) used 72 vCPU-minutes.", "A calculation may also rest on runs that weren't added for it."]}}